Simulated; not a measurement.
{"formula": "Cu5SbCl12", "space_group": "C2/m", "property": "relaxed structure and formation energy", "method": {"name": "r²SCAN+rVV10", "program": "dft", "known_error": "On layered crystals in our tests, it missed measured formation enthalpies by 0.08 eV per atom and volumes by 1.9% on average."}, "notes": ["The values with spin–orbit coupling rest on a further run, with no atom moved and the spins started along c. All the others leave it out.", "The hull is built from a list of measured and predicted phases of these elements, in the same method. Most of those were relaxed by a learned potential and then loosely by DFT, which in a few left the potential's cell as it was.", "In our tests the cohesive energies of 22 transition metals missed by 0.4 eV per atom on average, and a compound carries its elements' errors in proportion.", "A label such as Cu1 counts that element's sites, in the structure's order.", "The formation energy is relative to fcc Cu, rhombohedral Sb and Cl₂ molecules.", "Our list of phases has no other structure of this formula, so none was compared.", "r²SCAN binds monovalent Cu in halides too weakly against divalent Cu and the metal, by 0.3 to 0.5 eV for each Cu atom in our tests against measurement. So it makes the real CuCl, CuBr and CuI unstable, and halides with less Cu too stable.", "Its band edges weren't searched for again with spin–orbit coupling, so its gap with that may be too wide. Its two gaps alone don't show whether spin–orbit coupling has inverted the bands.", "Without a U, the gap in r²SCAN+rVV10 of a compound with moments on an open d shell can be several times too narrow.", "r²SCAN+rVV10 can choose the wrong magnetic order, or give one to a crystal that really has none."], "caution": "Some of these results are doubtful; see the notes after them.", "values": {"formation_energy_eV_per_atom": -0.807, "energy_above_hull_meV_per_atom": 47, "cohesive_energy_eV_per_atom": 2.98, "band_gap_eV": 0.11, "density_g_per_cm3": 3.62, "volume_Å3_per_atom": 22.01, "magnetic_order": "antiferromagnetic", "kind_of_order_is_decided_in_this_method": false, "net_moment_μB_per_formula_unit": 0.0, "formation_energy_with_spin_orbit_eV_per_atom": -0.805, "band_gap_with_spin_orbit_eV": 0.11, "dimensions_of_bonding": 2, "is_polar": false, "nearest_neighbours_Å": {"Cu–Cl": 2.3, "Sb–Cl": 2.61}, "neighbours": {"Cu1, Cu2 and Cu3": "6 Cl (4 at 2.30 to 2.39 and 2 at 2.80 to 2.90 Å) [CuCl₆ octahedron, uneven bonds, angles 84 to 102°]", "Sb": "6 Cl (4 at 2.61 and 2 at 2.72 Å) [SbCl₆ octahedron, angles 86 to 94°]", "Cl1": "2 Cu at 2.39 Å (96° apart) and 1 Sb at 2.72 Å", "Cl2 and Cl4": "3 Cu (2 at 2.30 to 2.31 and 1 at 2.88 to 2.90 Å, the nearest two 96° apart)", "Cl3": "2 Cu at 2.34 and 2.80 Å and 1 Sb at 2.61 Å"}, "shortest_distances_of_other_pairs_Å": {"Cu–Sb": 3.35, "Cu–Cu": 3.41}, "lowest_mixture_of_other_formulas": [{"formula": "CuCl2", "space_group": "C2/m", "share_of_atoms": 0.583, "formation_energy_eV_per_atom": -0.804, "structure_is_from": "the Materials Project"}, {"formula": "SbCl3", "space_group": "Pnma", "share_of_atoms": 0.222, "formation_energy_eV_per_atom": -1.099, "structure_is_from": "the Materials Project"}, {"formula": "Cu3Cl4", "space_group": "I-42m", "share_of_atoms": 0.194, "formation_energy_eV_per_atom": -0.725, "structure_is_from": "OQMD"}], "energy_above_that_mixture_meV_per_atom": 47}, "structure": {"cell": {"a": 6.702, "b": 10.245, "c": 11.897, "beta": 104.04}, "sites": [["Cu", "2a", 0, 0, 0], ["Cu", "4g", 0, 0.333, 0], ["Cu", "4h", 0, 0.1728, 0.5], ["Sb", "2d", 0, 0.5, 0.5], ["Cl", "4i", 0.094, 0, 0.3884], ["Cl", "4i", 0.3329, 0, 0.8838], ["Cl", "8j", -0.093, 0.3165, 0.6312], ["Cl", "8j", 0.1684, 0.1661, 0.115]], "relaxed_in": "r²SCAN+rVV10", "before_relaxation": {"source": "a calculated one from the Alexandria database", "space_group": "C2/m", "cell": {"a": 8.448, "b": 10.023, "c": 12.926, "beta": 103.31}, "sites": [["Cu", "2a", 0, 0, 0], ["Cu", "4g", 0, 0.3333, 0], ["Cu", "4h", 0, 0.16, 0.5], ["Sb", "2d", 0, 0.5, 0.5], ["Cl", "4i", 0.1724, 0, 0.458], ["Cl", "4i", 0.368, 0, 0.8941], ["Cl", "8j", 0.0165, 0.3082, 0.6385], ["Cl", "8j", 0.1322, 0.1666, 0.1055]]}}, "notes_on_the_results": {"notes": ["DFT reaches this structure both by itself and after a learned potential has taken the relaxation's first steps. No distortion of lower symmetry was looked for, except any that an order of spins or orbitals brings, so the crystal may be unstable against one.", "The crystal's relaxation moved far from the starting structure.", "The strongest bonds, judged by their lengths, form layers, and the shortest contact between those is Cl–Cl at 3.53 Å.", "The magnetic order is undecided, since the lowest states are too close to rank with confidence.", "Whether the band gap is direct is left open, since the calculated cell is nearly 6 copies of a smaller one, whose bands it folds together."]}, "run_times": {"relaxation_and_ground_state": ["The learned potential PET-MAD, first guess at the structure, which DFT may not use (18 atoms): 15 s on 4 vCPUs (AMD EPYC).", "r²SCAN+rVV10 single point, 46 runs: from 17 s (18 atoms, 108 k-points, spin-polarised, light settings) to 11 min (72 atoms, 32 k-points, spin-polarised, light settings) on 16 vCPUs, summing to 68 min.", "r²SCAN+rVV10 relaxation, 6 runs (spin-polarised): from 62 s (18 atoms, 45 k-points, 2 steps) to 15 min (36 atoms, 128 k-points, 4 steps) on 16 vCPUs, summing to 41 min.", "r²SCAN+rVV10 single point with band energies, 2 runs (36 atoms, 128 k-points, spin-polarised): 8.4 min (bands at 84 k-points) and 10 min (bands at 109 k-points) on 16 vCPUs (AMD EPYC).", "r²SCAN+rVV10+SOC single point with band energies (36 atoms, 16 k-points, bands at 13 k-points): 17 min on 16 vCPUs (Intel Xeon).", "Together these used 39 vCPU-hours."]}}